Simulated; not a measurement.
{"series": "Core levels after a step on several surfaces: first GaMe₃ binds at X–H and loses Me as CH₄; and in this step NH₃ replaces the grafted group's Me with NH₂, releasing CH₄", "what_changes": "the surface", "about": "These values are gathered from the members' own records, and the series may have further members that aren't given here. A pair of members is compared in the methods that have both. The methods disagree on it if two put it in opposite orders, each by more than any stated margin, and it's otherwise too close to tell if one is within that margin. Signs are counted likewise. A percentage is null where the mean size is within the margin. Agreement between methods doesn't show that they're right.", "quantities": [{"quantity": "Ga 2p3/2 binding energy from the clean face's vacuum level, in eV", "methods_and_checks": ["Plane-wave PAW DFT in VASP 6.6.1, as the difference of total energies with and without a core hole, corrected on a surface for the hole's periodic images. Each functional takes the same structure, which r²SCAN+rVV10 in our DFT code relaxed, mostly from a learned potential's proposal. Each element's binding energies are tied to one measured line, so the functionals' agreement on their size shows little, and it's their changes between members that test them. The runs have a frozen core, and on our test molecules r²SCAN's 2p shifts of Al, Si, P and S were on average 6 to 7% larger than all-electron PySCF's, by up to 0.6 eV, and some metals' were off by as large a share or more. A small shift whose initial- and final-state parts nearly cancel can be off by a larger one. A member with unlike atoms of an element gives the sort that its note names. Unless the quantity names an element, that atom can be of another element from one member to the next, as the one that binds comes first. Outside metals each face has its own zero, its vacuum level, so a change of binding energy between faces includes that of their potentials, and spectra wouldn't show it as it stands. Members can differ in their site and coverage, and their own records have the known errors."], "members": [{"member": "GaN(10-10), with one NH₂ on each top Ga and one H on each top N", "note": "2p3/2 of Ga in CH5GaN, bonded to N and C, and to 2 N of the surface; its sort is unchecked against measurements", "r²SCAN": 1121.09, "HSE06": 1121.15, "PBEsol": 1120.93}, {"member": "α-cristobalite SiO₂(101) with 4.9 single silanols per nm²", "note": "2p3/2 of Ga in CH5GaN, bonded to N and C, and to 2 O of the surface; its sort is unchecked against measurements", "r²SCAN": 1123.68, "HSE06": 1123.74, "PBEsol": 1123.52}, {"member": "β-Si₃N₄(0001) with 6.0 NH₂ and 6.0 NH per nm²", "note": "2p3/2 of Ga in CH5GaN, bonded to N and C, and to 2 N of the surface; its sort is unchecked against measurements", "r²SCAN": 1120.74, "HSE06": 1120.75, "PBEsol": 1120.6}], "agreement": {"margin": 0.1, "all methods": {"on_each_member's_sign": {"agree": 3, "disagree": 0}, "on_each_pair's_order": {"agree": 3, "disagree": 0}}, "HSE06 against r²SCAN": {"on_each_member's_sign": {"agree": 3, "disagree": 0}, "on_each_pair's_order": {"agree": 3, "disagree": 0}, "mean_difference": 0.0433, "mean_absolute_difference_as_percent_of_the_mean_size": 0.0, "mean_absolute_difference_in_changes_between_members_as_percent_of_their_mean_size": 1.7}, "PBEsol against r²SCAN": {"on_each_member's_sign": {"agree": 3, "disagree": 0}, "on_each_pair's_order": {"agree": 3, "disagree": 0}, "mean_difference": -0.153, "mean_absolute_difference_as_percent_of_the_mean_size": 0.0, "mean_absolute_difference_in_changes_between_members_as_percent_of_their_mean_size": 0.7}}}, {"quantity": "N 1s binding energy from the clean face's vacuum level, in eV", "methods_and_checks": ["Plane-wave PAW DFT in VASP 6.6.1, as the difference of total energies with and without a core hole, corrected on a surface for the hole's periodic images. Each functional takes the same structure, which r²SCAN+rVV10 in our DFT code relaxed, mostly from a learned potential's proposal. Each element's binding energies are tied to one measured line, so the functionals' agreement on their size shows little, and it's their changes between members that test them. The runs have a frozen core, and on our test molecules r²SCAN's 2p shifts of Al, Si, P and S were on average 6 to 7% larger than all-electron PySCF's, by up to 0.6 eV, and some metals' were off by as large a share or more. A small shift whose initial- and final-state parts nearly cancel can be off by a larger one. A member with unlike atoms of an element gives the sort that its note names. Unless the quantity names an element, that atom can be of another element from one member to the next, as the one that binds comes first. Outside metals each face has its own zero, its vacuum level, so a change of binding energy between faces includes that of their potentials, and spectra wouldn't show it as it stands. Members can differ in their site and coverage, and their own records have the known errors."], "members": [{"member": "GaN(10-10), with one NH₂ on each top Ga and one H on each top N", "note": "1s of N in CH5GaN, bonded to 2 H and Ga; its sort is unchecked against measurements", "r²SCAN": 402.02, "HSE06": 402.08, "PBEsol": 402.07}, {"member": "α-cristobalite SiO₂(101) with 4.9 single silanols per nm²", "note": "1s of N in CH5GaN, bonded to 2 H and Ga; its sort is unchecked against measurements", "r²SCAN": 404.46, "HSE06": 404.49, "PBEsol": 404.51}, {"member": "β-Si₃N₄(0001) with 6.0 NH₂ and 6.0 NH per nm²", "note": "1s of N in CH5GaN, bonded to 2 H and Ga; its sort is unchecked against measurements", "r²SCAN": 401.23, "HSE06": 401.23, "PBEsol": 401.33}], "agreement": {"margin": 0.1, "all methods": {"on_each_member's_sign": {"agree": 3, "disagree": 0}, "on_each_pair's_order": {"agree": 3, "disagree": 0}}, "HSE06 against r²SCAN": {"on_each_member's_sign": {"agree": 3, "disagree": 0}, "on_each_pair's_order": {"agree": 3, "disagree": 0}, "mean_difference": 0.03, "mean_absolute_difference_as_percent_of_the_mean_size": 0.0, "mean_absolute_difference_in_changes_between_members_as_percent_of_their_mean_size": 1.9}, "PBEsol against r²SCAN": {"on_each_member's_sign": {"agree": 3, "disagree": 0}, "on_each_pair's_order": {"agree": 3, "disagree": 0}, "mean_difference": 0.0667, "mean_absolute_difference_as_percent_of_the_mean_size": 0.0, "mean_absolute_difference_in_changes_between_members_as_percent_of_their_mean_size": 1.5}}}, {"quantity": "C 1s binding energy from the clean face's vacuum level, in eV", "methods_and_checks": ["Plane-wave PAW DFT in VASP 6.6.1, as the difference of total energies with and without a core hole, corrected on a surface for the hole's periodic images. Each functional takes the same structure, which r²SCAN+rVV10 in our DFT code relaxed, mostly from a learned potential's proposal. Each element's binding energies are tied to one measured line, so the functionals' agreement on their size shows little, and it's their changes between members that test them. The runs have a frozen core, and on our test molecules r²SCAN's 2p shifts of Al, Si, P and S were on average 6 to 7% larger than all-electron PySCF's, by up to 0.6 eV, and some metals' were off by as large a share or more. A small shift whose initial- and final-state parts nearly cancel can be off by a larger one. A member with unlike atoms of an element gives the sort that its note names. Unless the quantity names an element, that atom can be of another element from one member to the next, as the one that binds comes first. Outside metals each face has its own zero, its vacuum level, so a change of binding energy between faces includes that of their potentials, and spectra wouldn't show it as it stands. Members can differ in their site and coverage, and their own records have the known errors."], "members": [{"member": "GaN(10-10), with one NH₂ on each top Ga and one H on each top N", "note": "1s of C in CH5GaN, bonded to 3 H and Ga; its sort is unchecked against measurements", "r²SCAN": 288.16, "HSE06": 288.22, "PBEsol": 288.2}, {"member": "α-cristobalite SiO₂(101) with 4.9 single silanols per nm²", "note": "1s of C in CH5GaN, bonded to 3 H and Ga; its sort is unchecked against measurements", "r²SCAN": 289.99, "HSE06": 290.01, "PBEsol": 290.06}, {"member": "β-Si₃N₄(0001) with 6.0 NH₂ and 6.0 NH per nm²", "note": "1s of C in CH5GaN, bonded to 3 H and Ga; its sort is unchecked against measurements", "r²SCAN": 287.88, "HSE06": 287.88, "PBEsol": 287.96}], "agreement": {"margin": 0.1, "all methods": {"on_each_member's_sign": {"agree": 3, "disagree": 0}, "on_each_pair's_order": {"agree": 3, "disagree": 0}}, "HSE06 against r²SCAN": {"on_each_member's_sign": {"agree": 3, "disagree": 0}, "on_each_pair's_order": {"agree": 3, "disagree": 0}, "mean_difference": 0.0267, "mean_absolute_difference_as_percent_of_the_mean_size": 0.0, "mean_absolute_difference_in_changes_between_members_as_percent_of_their_mean_size": 2.8}, "PBEsol against r²SCAN": {"on_each_member's_sign": {"agree": 3, "disagree": 0}, "on_each_pair's_order": {"agree": 3, "disagree": 0}, "mean_difference": 0.0633, "mean_absolute_difference_as_percent_of_the_mean_size": 0.0, "mean_absolute_difference_in_changes_between_members_as_percent_of_their_mean_size": 1.9}}}, {"quantity": "shift from the substrate's own line, of a surface atom that the species has changed, in eV", "methods_and_checks": ["Plane-wave PAW DFT in VASP 6.6.1, as the difference of total energies with and without a core hole, corrected on a surface for the hole's periodic images. Each functional takes the same structure, which r²SCAN+rVV10 in our DFT code relaxed, mostly from a learned potential's proposal. Each element's binding energies are tied to one measured line, so the functionals' agreement on their size shows little, and it's their changes between members that test them. The runs have a frozen core, and on our test molecules r²SCAN's 2p shifts of Al, Si, P and S were on average 6 to 7% larger than all-electron PySCF's, by up to 0.6 eV, and some metals' were off by as large a share or more. A small shift whose initial- and final-state parts nearly cancel can be off by a larger one. A member with unlike atoms of an element gives the sort that its note names. Unless the quantity names an element, that atom can be of another element from one member to the next, as the one that binds comes first. Outside metals each face has its own zero, its vacuum level, so a change of binding energy between faces includes that of their potentials, and spectra wouldn't show it as it stands. Members can differ in their site and coverage, and their own records have the known errors."], "members": [{"member": "GaN(10-10), with one NH₂ on each top Ga and one H on each top N", "note": "1s of surface N bonded to 3 Ga, and to Ga of the species; its sort is unchecked against measurements", "r²SCAN": 0.05, "HSE06": 0.07, "PBEsol": 0.06}, {"member": "α-cristobalite SiO₂(101) with 4.9 single silanols per nm²", "note": "1s of surface O bonded to Si, and to Ga of the species; its sort is unchecked against measurements", "r²SCAN": -1.06, "HSE06": -1.07, "PBEsol": -0.97}, {"member": "β-Si₃N₄(0001) with 6.0 NH₂ and 6.0 NH per nm²", "note": "1s of surface N bonded to 2 Si, and to Ga of the species; its sort is unchecked against measurements", "r²SCAN": -0.28, "HSE06": -0.26, "PBEsol": -0.22}], "agreement": {"margin": 0.1, "all methods": {"on_each_member's_sign": {"agree": 2, "disagree": 0, "too_close_to_tell": 1}, "on_each_pair's_order": {"agree": 3, "disagree": 0}}, "HSE06 against r²SCAN": {"on_each_member's_sign": {"agree": 2, "disagree": 0, "too_close_to_tell": 1}, "on_each_pair's_order": {"agree": 3, "disagree": 0}, "mean_difference": 0.01, "mean_absolute_difference_as_percent_of_the_mean_size": 3.6, "mean_absolute_difference_in_changes_between_members_as_percent_of_their_mean_size": 2.7}, "PBEsol against r²SCAN": {"on_each_member's_sign": {"agree": 2, "disagree": 0, "too_close_to_tell": 1}, "on_each_pair's_order": {"agree": 3, "disagree": 0}, "mean_difference": 0.0533, "mean_absolute_difference_as_percent_of_the_mean_size": 11.5, "mean_absolute_difference_in_changes_between_members_as_percent_of_their_mean_size": 7.2}}}]}